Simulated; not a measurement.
{"formula": "MgCd4S5", "space_group": "R3m", "property": "point defect", "of": {"defect": "Li on Mg's site"}, "method": {"name": "DD-RSH-CAM supercell at one k-point, with the atoms held where r²SCAN+rVV10 left them after a search in PBEsol, and corrected for its size", "program": "VASP 6.6.1, with our DFT code for the band gap and the permittivities, and pydefect 0.10.1 for the correction", "known_error": "Four deep acceptors' levels were 0.4 to 1.2 eV deeper than measured."}, "notes": ["Charges from +1 to −1 were calculated, in a supercell of 70 atoms whose images lie 10.9 Å apart. There, at one mean-value k-point, away from Γ, VASP relaxed eight defect structures with PBEsol, and then, with r²SCAN+rVV10, the best at each charge that the defect held. A relaxation stops, often at its first step in the second functional, once it is predicted to gain under 4 meV more in the first or 8 meV in the second, and that gain is counted. One that runs out of steps may have up to 50 meV left. The size correction (after Kumagai and Oba) uses a static permittivity of 8.2 to 8.3 by axis.", "This Li has no valence electron left to give once the defect's charge is −1, so at +1 the further holes are on the host's atoms, some of which may have formed a new bond. Only the nearest neighbours are listed, so longer bonds may be left out.", "The remaining notes are on the crystal's structure and ground state.", "The gap in r²SCAN+rVV10 is typically 20 to 30% too narrow, by our tests."], "caution": "Some of these results are doubtful; see the notes after them.", "structure": {"cell": {"a": 4.108, "c": 50.325}, "sites": [["Mg", "3a", 0, 0, 0], ["Cd", "3a", 0, 0, 0.2], ["Cd", "3a", 0, 0, 0.398], ["Cd", "3a", 0, 0, 0.6008], ["Cd", "3a", 0, 0, 0.7991], ["S", "3a", 0, 0, 0.1497], ["S", "3a", 0, 0, 0.3476], ["S", "3a", 0, 0, 0.5506], ["S", "3a", 0, 0, 0.7488], ["S", "3a", 0, 0, 0.9515]], "relaxed_in": "r²SCAN+rVV10", "starting_structure": "a calculated one from the Alexandria database"}, "values": {"host_band_gap_eV": 3.05, "stable_charges": [1, -1], "transition_levels": [{"charges": "+1/-1", "above_valence_band_eV": 0.93, "below_conduction_band_eV": 2.12}]}, "ground_state": {"method": "r²SCAN+rVV10", "program": "our DFT code", "energy_above_hull_meV_per_atom": 16, "magnetic_order": "none"}, "notes_on_the_results": {"notes": ["VASP then ran DD-RSH-CAM on three of the defect's structures and on the perfect cell, with the atoms held. Those are the states that were stable in r²SCAN or might become so, and the hybrid hasn't tested any other charge. The valence-band top is the perfect cell's highest level, moved by r²SCAN's step from its k-point to the true top, and the gap of 3.1 eV is DD-RSH-CAM's by our DFT code. DD-RSH-CAM's share of exact exchange falls from 100% at short range to 20% at long range, which is the inverse of the crystal's electronic permittivity, and is half way between at 0.4 Å.", "As the Fermi level rises through the gap, the defect's charge goes from +1 to −1. (+1/−1) lies 0.93 eV above the valence-band top and 2.12 eV below the conduction-band bottom. It takes more than one electron at once (negative U), and there the charge 0 lies 0.45 eV higher.", "Counting from the valence-band top, the study from r²SCAN+rVV10's energies, in HSE06's gap of 2.4 eV, has (+1/0) unsettled at 0.23 eV; (0/−1) at 0.33 eV. That puts (0/−1) 2.06 eV below HSE06's conduction-band bottom. That study's energy at a charge of 0 isn't plain r²SCAN's, whose self-interaction tends to spread a carrier. The trapped hole's energy is taken from its orbital, as calculated in the same structure without that carrier.", "At a charge of −1, it has 4 S at 2.42 to 2.48 Å, where Mg had 4 S at 2.44 to 2.48 Å. At a charge of +1, it has 4 S at 2.36 to 2.50 Å, where Mg had 4 S at 2.44 to 2.48 Å, and lies 0.5 Å off the site, and 2 S atoms have moved 0.8 to 1.1 Å off their sites.", "With self-interaction taken out, the study in r²SCAN traps a hole 0.33 eV from the valence-band top, at a charge of 0. Methods can differ by half an eV or more on such a carrier, even on one structure."]}, "run_times": {"this_property": ["Our DFT code, r²SCAN DFPT permittivity and Born charges with their ground state (10 atoms, 100 k-points, further k-points of its own for the field's response): 23 s on 16 vCPUs (AMD EPYC).", "Our DFT code, RPA@r²SCAN dielectric matrix at one q-point with its ground state (10 atoms, 4 k-points, 1,023 empty bands, 150 eV screening cutoff): 18 s on 16 vCPUs (AMD EPYC).", "Our DFT code, DD-RSH-CAM single point (10 atoms, 49 k-points): 42 s on 16 vCPUs (AMD EPYC).", "Our DFT code, r²SCAN single point, 2 runs (10 atoms): 7 s (49 k-points) and 14 s (196 k-points) on 4 vCPUs (AMD EPYC).", "Our DFT code, r²SCAN single point with band energies, 3 runs (10 atoms): from 8 s (49 k-points, bands at 3 k-points) to 14 s (49 k-points, bands at 28 k-points) on 4 vCPUs (AMD EPYC), summing to 35 s.", "Our DFT code, HSE06 single point (10 atoms, 49 k-points): 30 s on 16 vCPUs (AMD EPYC).", "Our DFT code, r²SCAN DFPT Γ-point phonons, permittivity and Born charges with their ground state (10 atoms, 100 k-points, further k-points of its own for the field's response): 67 s on 16 vCPUs (AMD EPYC).", "pydefect, finite-size charge corrections, 16 runs: 2 to 5 s each on 4 vCPUs, summing to 46 s.", "Its runs, timed or not, include those on the perfect crystal, and the semilocal search for the defect's structures."]}}